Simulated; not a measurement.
{"formula": "Cs2Ag2PbF6", "space_group": "C2/m", "property": "orbital make-up of the electronic states", "method": {"name": "r²SCAN, with Löwdin's projections of the states", "program": "our DFT code", "known_error": "In our tests on 61 crystals, our DFT code and VASP agreed within 0.05 eV on a centre and 1 point on a share nine times in ten, but another choice of orbitals often changes a share by 10 to 60% of itself, and typically moves a centre by 0.1 eV, or by 0.3 for an early metal's d and 0.7 for a metal's p."}, "notes": ["Our DFT code projects the states on free atoms' orbitals, made orthogonal by Löwdin's method, and our own script averages over energy, so counts and shares are approximate.", "A shell's centre is the mean energy of the middle 80% of its filled states, over all its element's atoms, and its marks are the means around their 10% and 90% points. Its count includes its share of the bonds, so a formally empty shell has one too.", "What a shell has below the lowest energy that is counted, as in the 2s bands of N, O and F, is left out, so its count can be short.", "Energies are from the valence-band top, and states are counted down to −12 eV, or −17 for Cs 5p and Pb 6s. A shell may have gaps between its marks, so its centre is a mean and needn't be a level. Weight in a distant band can pull a mark far out, and the centre too.", "The shares of the highest filled and the lowest empty state are means over any states that are degenerate with them. Those within 0.3 eV can differ, since a flatter band nearby can outweigh that state.", "The empty d shell of Cs isn't projected on, so the other atoms' shares take in part of that weight.", "These states are calculated without spin–orbit coupling, which would split Cs 5p and Pb 6p.", "The remaining notes are on the crystal's structure and ground state.", "r²SCAN puts Cu's and Ag's filled d levels too high, so such a compound's gap is typically 1 to 2 eV too narrow, and can close.", "With spin–orbit coupling a gap in r²SCAN is usually too narrow, so it needn't be nearer the real one than the gap without."], "caution": "Some of these results are doubtful; see the notes after them.", "values": {"filled_shells": {"Cs 5p": {"electrons_per_atom": 5.9, "centre_eV": -6.77, "lower_mark_eV": -7.0, "upper_mark_eV": -5.8}, "Ag 4d": {"electrons_per_atom": 9.9, "centre_eV": -1.57, "lower_mark_eV": -3.6, "upper_mark_eV": -0.5}, "Pb 6s": {"electrons_per_atom": 1.9, "centre_eV": -5.07, "lower_mark_eV": -7.1, "upper_mark_eV": -0.4}, "Pb 6p": {"electrons_per_atom": 0.7, "centre_eV": -3.81, "lower_mark_eV": -5.4, "upper_mark_eV": -1.9}, "F 2p": {"electrons_per_atom": 5.7, "centre_eV": -3.01, "lower_mark_eV": -4.4, "upper_mark_eV": -1.3}}, "shares_within_0.3_eV_of_the_valence_band_top_percent": {"F 2p": 44, "Ag 4d": 37, "Pb 6s": 14, "the rest": 5}, "shares_within_0.3_eV_of_the_conduction_band_bottom_percent": {"Pb 6p": 16, "F 2p": 12, "Ag 4d": 4, "Pb 6s": 2, "the rest": 66}, "shares_of_the_highest_filled_state_percent": {"F 2p": 48, "Ag 4d": 33, "Pb 6s": 16, "the rest": 4}, "shares_of_the_lowest_empty_state_percent": {"Pb 6p": 19, "F 2p": 10, "Ag 4d": 5, "the rest": 66}}, "structure": {"cell": {"a": 12.384, "b": 6.399, "c": 6.635, "beta": 117.23}, "sites": [["Cs", "4i", 0.2317, 0, 0.6801], ["Ag", "4i", 0.4162, 0, 0.2736], ["Pb", "2a", 0, 0, 0], ["F", "4i", 0.2195, 0, 0.1306], ["F", "8j", 0.0544, 0.2559, 0.3033]], "relaxed_in": "r²SCAN", "starting_structure": "a calculated one from the Alexandria database"}, "ground_state": {"method": "r²SCAN", "program": "our DFT code", "energy_above_hull_meV_per_atom": 69, "magnetic_order": "none"}, "notes_on_the_results": {"notes": ["The highest energy at which Cs 5p holds most of the states is −6.48 eV, and the next band begins 1.65 eV above that.", "The rest of the states lies in shells that aren't named, such as most elements' outer s, or in no orbital, as between the atoms. At the conduction-band bottom it is so large that the named shells are a poor description. Most metals' empty p shells aren't projected on, so their neighbours' counts and shares take in part of that weight."]}, "run_times": {"this_property": ["Our DFT code, r²SCAN single point with density of states (11 atoms, 5×5×5 k-mesh, 10×10×10 k-mesh for the density of states): 55 s on 16 vCPUs (Intel Xeon)."]}}